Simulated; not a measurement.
{"formula": "Li2CaGeSe4", "space_group": "I-42m", "property": "orbital make-up of the electronic states", "method": {"name": "r²SCAN, with Löwdin's projections of the states", "program": "our DFT code", "known_error": "In our tests on 61 crystals, our DFT code and VASP agreed within 0.05 eV on a centre and 1 point on a share nine times in ten, but another choice of orbitals often changes a share by 10 to 60% of itself, and typically moves a centre by 0.1 eV, or by 0.3 for an early metal's d and 0.7 for a metal's p."}, "notes": ["Our DFT code projects the states on free atoms' orbitals, made orthogonal by Löwdin's method, and our own script averages over energy, so counts and shares are approximate.", "A shell's centre is the mean energy of the middle 80% of its filled states, over all its element's atoms, and its marks are the means around their 10% and 90% points. Its count includes its share of the bonds, so a formally empty shell has one too.", "Energies are from the valence-band top, and states are counted down to −17 eV. A shell may have gaps between its marks, so its centre is a mean and needn't be a level. Weight in a distant band can pull a mark far out, and the centre too.", "The shares of the highest filled and the lowest empty state are means over any states that are degenerate with them. Those within 0.3 eV can differ, since a flatter band nearby can outweigh that state.", "The rest of the states lies in shells that aren't named, such as most elements' outer s, or in no orbital, as between the atoms. Most metals' empty p shells aren't projected on, so their neighbours' counts and shares take in part of that weight.", "The empty d shell of Ca is projected on for the shares, and not for the counts.", "The d shell of Ca is wide enough to take in part of the neighbours' states, so its weight in the filled states can be too high.", "These states are calculated without spin–orbit coupling, which would split Se 4p.", "The remaining notes are on the crystal's structure and ground state.", "The gap in r²SCAN is typically 20 to 30% too narrow, by our tests."], "structure": {"cell": {"a": 6.869, "c": 7.821}, "sites": [["Li", "4d", 0, 0.5, 0.25], ["Ca", "2a", 0, 0, 0], ["Ge", "2b", 0, 0, 0.5], ["Se", "8i", 0.1992, 0.1992, 0.3287]], "relaxed_in": "r²SCAN", "starting_structure": "a calculated one, made by putting other elements into a structure from the Materials Project or the Crystallography Open Database and relaxing it with the learned potential PET-OMat"}, "values": {"filled_shells": {"Ge 4s": {"electrons_per_atom": 1.3, "centre_eV": -9.51, "lower_mark_eV": -13.8, "upper_mark_eV": -7.1}, "Ge 4p": {"electrons_per_atom": 2.3, "centre_eV": null, "lower_mark_eV": null, "upper_mark_eV": -2.4}, "Se 4p": {"electrons_per_atom": 4.9, "centre_eV": -2.12, "lower_mark_eV": -4.5, "upper_mark_eV": -0.7}}, "shares_within_0.3_eV_of_the_valence_band_top_percent": {"Se 4p": 98, "the rest": 2}, "shares_within_0.3_eV_of_the_conduction_band_bottom_percent": {"Se 4p": 43, "Ge 4s": 32, "Ca 3d": 16, "the rest": 9}, "shares_of_the_highest_filled_state_percent": {"Se 4p": 99, "the rest": 1}, "shares_of_the_lowest_empty_state_percent": {"Se 4p": 41, "Ge 4s": 33, "Ca 3d": 18, "the rest": 9}}, "ground_state": {"method": "r²SCAN", "program": "our DFT code", "energy_above_hull_meV_per_atom": 19, "magnetic_order": "none"}, "notes_on_the_results": {"notes": ["Part of Ge 4p lies far down, among the s bands, which pull its lower mark down to −12.5 eV, and can pull its centre too, which comes out at −5.69 eV, so neither is given as a value."]}, "run_times": {"this_property": ["Our DFT code, r²SCAN single point with density of states, 2 runs (8 atoms, 5×5×5 k-mesh, 12×12×12 k-mesh for the density of states): 21 to 32 s each on 16 vCPUs (Intel Xeon).", "Of these, the runs added for the analysis of the shells (methods run: r²SCAN) used 8.5 vCPU-minutes.", "Of these, the runs added for the analysis of the band edges (methods run: r²SCAN) used 5.6 vCPU-minutes.", "A calculation may also rest on runs that weren't added for it."]}}